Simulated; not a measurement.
{"formula": "Fe6GaGe", "space_group": "P-6m2", "property": "electric field gradients and quadrupole couplings", "method": {"name": "r²SCAN", "program": "dft", "known_error": "In our tests on 74 crystals, none a known magnet or with a U, 83 quadrupole couplings lay typically 10% from the measured ones, but small ones can be far off, and in four salts with nearly degenerate d orbitals Fe's Mössbauer splittings were mostly 1.6 to 3 times too large."}, "notes": ["The gradients are for atoms at rest. Vzz is the tensor's principal value of largest size. A coupling is the size of eQVzz/h, for the isotope's tabulated quadrupole moment Q (Stone, IAEA, INDC(NDS)-0833, 2021). A site's number counts its element's sites in the structure's order.", "The gradients are those of the magnetic state, whose order, uneven filling of the orbitals or slight distortion can give a site a gradient or an asymmetry that the structure's symmetry forbids. Where it makes a site's atoms differ, the largest is given. An NQR line leaves out the hyperfine field of that order, which would split it.", "The remaining notes are on the crystal's structure and ground state.", "r²SCAN puts the magnetic metals Cr, Fe and Co too low in energy beside many of their compounds, so one that has been made can seem unstable, most of all where that element is among its competing phases.", "r²SCAN can give a metal moments that are too large, or that the real one lacks, and can choose the wrong order."], "caution": "Some of these results are doubtful; see the notes after them.", "structure": {"cell": {"a": 5.164, "c": 4.22}, "sites": [["Fe", "3j", 0.5062, 0.4938, 0], ["Fe", "3k", 0.8269, 0.1731, 0.5], ["Ga", "1a", 0, 0, 0], ["Ge", "1d", "1/3", "2/3", 0.5]], "relaxed_in": "r²SCAN", "starting_structure": "a calculated one from the Alexandria database"}, "values": {"sites": {"Fe1": {"Vzz_1e21_V_per_m2": 2.44, "asymmetry": 0.06}, "Fe2": {"Vzz_1e21_V_per_m2": 3.72, "asymmetry": 0.16}, "Ga": {"Vzz_1e21_V_per_m2": -0.35, "asymmetry": 0.0, "Vzz_axis": "along c", "isotope": "69Ga", "quadrupole_coupling_size_MHz": 1.43, "highest_NQR_line_MHz": 0.713}, "Ge": {"Vzz_1e21_V_per_m2": -0.46, "asymmetry": 0.0, "isotope": "73Ge", "quadrupole_coupling_size_MHz": 2.18, "highest_NQR_line_MHz": 0.364}}}, "ground_state": {"method": "r²SCAN", "program": "dft", "energy_above_hull_meV_per_atom": 37, "magnetic_order": "ferromagnetic"}, "notes_on_the_results": {"notes": ["At Ga, a coarser mesh of k-points changes the gradient by 9%.", "By Löwdin's projections, Ga's p orbital along the axis of Vzz holds 1.01 electrons, and the two across it 0.96 each on average. These counts move charge from anions to cations, so they compare only between sites with like neighbours, and to about 0.03 electron. In our tests an imbalance of under 0.2 electron followed the gradient poorly.", "At Fe1, Fe2 and Ge, a coarser mesh of k-points may change the gradient by up to a quarter, or by 0.04 × 10²¹ V/m² where it is small.", "The remaining notes are on the crystal's structure and ground state.", "The crystal lies 37 meV per atom above another structure of this formula, one built by analogy with a form of Ni₆AlGe, in space group P4/mmm."]}, "run_times": {"this_property": ["r²SCAN single point with electric field gradients, 2 runs (8 atoms, spin-polarised): 53 s (2,205 k-points) and 89 s (4,864 k-points) on 16 vCPUs (AMD EPYC).", "r²SCAN single point (8 atoms, 1,200 k-points, spin-polarised): 2.0 min on 4 vCPUs (AMD EPYC).", "Together these used 46 vCPU-minutes."]}}